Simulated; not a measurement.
{"formula": "Y5RhSe4", "space_group": "I4/mmm", "property": "band gap", "method": {"name": "HSE06, without phonons or spin–orbit coupling", "program": "dft", "known_error": "In our tests HSE06 closed several narrow gaps, of up to 0.3 eV, and an optical one of 0.75 eV. A zero can also be false where the real crystal has a lower symmetry."}, "notes": ["The calculation keeps the crystal's symmetry, so it could miss a gap that needs orbitals or charges to order, or atoms to pair."], "structure": {"cell": {"a": 4.06, "c": 29.065}, "sites": [["Y", "2a", 0, 0, 0], ["Y", "4e", 0, 0, 0.2062], ["Y", "4e", 0, 0, 0.4088], ["Rh", "2b", 0, 0, 0.5], ["Se", "4e", 0, 0, 0.1044], ["Se", "4e", 0, 0, 0.3058]], "relaxed_in": "r²SCAN", "starting_structure": "a calculated one from the Alexandria database"}, "values": {"band_gap_eV": 0.0}, "ground_state": {"method": "r²SCAN", "program": "dft", "energy_above_hull_meV_per_atom": 49, "band_gap_eV": 0.0, "magnetic_order": "none"}, "run_times": {"this_property": ["HSE06 single point with band energies (10 atoms, 81 k-points, bands at 9 k-points): 36 s on 16 vCPUs (AMD EPYC).", "HSE06 single point (10 atoms, 81 k-points): 19 s on 16 vCPUs (AMD EPYC).", "Together these used 15 vCPU-minutes."]}}